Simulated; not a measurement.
{"formula": "Ca3Ce2ZrP6", "space_group": "C2/m", "property": "band gap", "method": {"name": "HSE06, without phonons or spin–orbit coupling, but for the values that name the coupling", "program": "dft", "known_error": "In our three tests on gaps that end in an empty f level, HSE06 without spin–orbit coupling lay 0 to 1.1 eV above the measured optical gap."}, "notes": ["Coordinates of k are in the reciprocal axes of the conventional cell.", "The remaining notes are on the crystal's structure and ground state.", "r²SCAN leaves the 4f electron of trivalent Ce at the Fermi level, which can make an insulator a metal. A partly filled 4f shell has several states in r²SCAN, and a calculation can end in one that is up to 0.1 eV per atom above the lowest."], "caution": "The crystal's structure or ground state is in some doubt; see the notes after the results.", "values": {"band_gap_eV": 0.71, "gap_type": "indirect", "valence_top_at": "Γ", "conduction_bottom_at": "zone-boundary point k = (0, 1, 0)", "least_direct_gap_eV": 1.24, "least_direct_gap_at": "zone-boundary point k = (0.5, 0.5, −0.5)", "band_gap_with_spin_orbit_eV": 0.68}, "structure": {"cell": {"a": 7.013, "b": 12.149, "c": 7.036, "beta": 109.46}, "sites": [["Ca", "2a", 0, 0, 0], ["Ca", "4g", 0, 0.332, 0], ["Ce", "4h", 0, 0.1664, 0.5], ["Zr", "2d", 0, 0.5, 0.5], ["P", "4i", 0.2554, 0, 0.7286], ["P", "8j", 0.2369, 0.3394, 0.7291]], "relaxed_in": "r²SCAN", "starting_structure": "a calculated one from the Alexandria database"}, "ground_state": {"method": "r²SCAN", "program": "dft", "energy_above_hull_meV_per_atom": 9, "band_gap_eV": 0.61, "magnetic_order": "none"}, "notes_on_the_results": {"notes": ["The gap with spin–orbit coupling is HSE06's, less the 0.03 eV that the coupling takes from the gap in r²SCAN on this structure.", "The remaining notes are on the crystal's structure and ground state.", "Its Ce comes out tetravalent, with no moment, which is doubtful in a compound without N, O, F or Cl: in our tests Ce was trivalent in all 30 such compounds that had a gap and a measured structure, though most of their formulas ask for that. So the real crystal, if it exists, may have moments on Ce, and then a narrower gap or none, whatever the method's usual error."]}, "run_times": {"this_property": ["HSE06 single point with band energies (12 atoms, 4×4×4 k-mesh, bands at 2 k-points): 3.4 min on 16 vCPUs (AMD EPYC).", "r²SCAN+SOC single point with band energies (12 atoms, 4×4×4 k-mesh, with a search for the band edges over many further k-points): 39 s on 16 vCPUs (Intel Xeon).", "Together these used 64 vCPU-minutes.", "Of these, the runs added for a study of the band edges with spin–orbit coupling (methods run: r²SCAN+SOC) used 10 vCPU-minutes.", "A calculation may also rest on runs that weren't added for it."]}}